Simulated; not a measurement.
{"formula": "Ti6InSb", "space_group": "Amm2", "property": "relaxed structure and formation energy", "method": {"name": "r²SCAN", "program": "dft", "known_error": "On alloys and other crystals with few anions or none in our tests, it missed measured formation enthalpies by 0.05 eV per atom and volumes by 1.5% on average. Its competing phases and elements may have used any of our builds. Put on one zero, their energies agreed within 0.13 meV per atom in nine of ten, but about one magnetic run in fifty ended in another state."}, "notes": ["A learned potential took the relaxation's first steps, and DFT finished it. No distortion of lower symmetry was looked for, except any that an order of spins or orbitals brings, so the crystal may be unstable against one.", "The values with spin–orbit coupling rest on a further run, with no atom moved and the spins started along c. All the others leave it out.", "The hull is built from a list of measured and predicted phases of these elements, in the same method. Most of those were relaxed by a learned potential and then loosely by DFT, which in a few left the potential's cell as it was.", "In our tests the cohesive energies of 22 transition metals missed by 0.4 eV per atom on average, and a compound carries its elements' errors in proportion.", "The states at the Fermi level are averaged over about 0.1 eV.", "A label such as Ti1 counts that element's sites, in the structure's order.", "The formation energy is relative to ω-Ti (lower in r²SCAN than its usual form), tetragonal In and rhombohedral Sb.", "r²SCAN can give a metal moments that are too large, or that the real one lacks, and can choose the wrong order."], "caution": "Some of these results are doubtful; see the notes after them.", "structure": {"cell": {"a": 4.734, "b": 6.137, "c": 9.894}, "sites": [["Ti", "2a", 0, 0, 0], ["Ti", "2b", 0.5, 0, 0.2786], ["Ti", "4d", 0, 0.24, 0.7331], ["Ti", "4e", 0.5, 0.2577, 0.0492], ["In", "2a", 0, 0, 0.473], ["Sb", "2b", 0.5, 0, 0.8069]], "relaxed_in": "r²SCAN", "before_relaxation": {"source": "a calculated one from the Alexandria database", "space_group": "Amm2", "cell": {"a": 4.761, "b": 5.967, "c": 10.083}, "sites": [["Ti", "2a", 0, 0, 0], ["Ti", "2b", 0.5, 0, 0.3129], ["Ti", "4d", 0, 0.2497, 0.7445], ["Ti", "4e", 0.5, 0.2467, 0.0717], ["In", "2a", 0, 0, 0.4915], ["Sb", "2b", 0.5, 0, 0.8234]]}}, "values": {"formation_energy_eV_per_atom": -0.316, "energy_above_hull_meV_per_atom": 4, "cohesive_energy_eV_per_atom": 4.45, "band_gap_eV": 0.0, "states_at_fermi_level_per_eV_per_atom": 0.59, "unenhanced_sommerfeld_coefficient_mJ_per_K2_per_mol_of_atoms": 1.38, "density_g_per_cm3": 6.05, "volume_Å3_per_atom": 17.97, "magnetic_order": "antiferromagnetic", "kind_of_order_is_decided_in_this_method": true, "net_moment_μB_per_formula_unit": 0.0, "formation_energy_with_spin_orbit_eV_per_atom": -0.317, "band_gap_with_spin_orbit_eV": 0.0, "states_at_fermi_level_with_spin_orbit_per_eV_per_atom": 0.59, "dimensions_of_bonding": 3, "is_polar": true, "nearest_neighbours_Å": {"Ti–Ti": 2.77, "Ti–In": 2.86, "Ti–Sb": 2.87}, "neighbours": {"Ti1": "8 Ti (2 at 2.80, 4 at 2.89 and 2 at 3.02 Å), 2 Sb at 3.04 Å and 2 In at 3.08 Å [anticuboctahedron]", "Ti2": "8 Ti (2 at 2.77, 4 at 2.89 and 2 at 3.06 Å), 2 In at 3.05 Å and 2 Sb at 3.08 Å [anticuboctahedron]", "Ti3": "8 Ti at 2.80 to 3.19 Å, 2 In at 2.86 and 2.97 Å and 2 Sb at 2.88 Å [anticuboctahedron]", "Ti4": "8 Ti at 2.77 to 3.16 Å, 2 Sb at 2.87 and 2.95 Å and 2 In at 2.90 Å [anticuboctahedron]", "In": "12 Ti at 2.86 to 3.08 Å [anticuboctahedron]", "Sb": "12 Ti at 2.87 to 3.08 Å [anticuboctahedron]"}, "lowest_mixture_of_other_formulas": [{"formula": "Ti3In", "space_group": "I4/mmm", "share_of_atoms": 0.5, "formation_energy_eV_per_atom": -0.197, "structure_is_from": "the Materials Project"}, {"formula": "Ti3Sb", "space_group": "Pm-3n", "share_of_atoms": 0.5, "formation_energy_eV_per_atom": -0.444, "structure_is_from": "the Materials Project"}], "energy_above_that_mixture_meV_per_atom": 4}, "notes_on_the_results": {"notes": ["Another structure of this formula, one from OQMD in space group Pm-3, lies 3 meV per atom below the crystal, which counts as a tie, and its volume is about 2% larger.", "Against the structure on which the magnetic orders were first compared, the lowest one's relaxation strains the crystal by up to 1.9% and shifts atoms by up to 0.08 Å."]}, "run_times": {"relaxation_and_ground_state": ["The learned potential PET-MAD, first guess at the structure, which DFT may not use (8 atoms): 15 s on 4 vCPUs (AMD EPYC).", "r²SCAN single point, 7 runs (8 atoms): from 17 s (336 k-points, light settings) to 36 s (336 k-points, spin-polarised, light settings) on 4 vCPUs (AMD EPYC), summing to 3.0 min.", "r²SCAN single point, 9 runs (spin-polarised): from 15 s to 82 s (both of those: 16 atoms, 168 k-points, light settings) on 16 vCPUs (AMD EPYC), summing to 5.3 min.", "r²SCAN relaxation, 3 runs (spin-polarised): from 42 s (8 atoms, 256 k-points, 8 steps) to 65 s (16 atoms, 140 k-points, 9 steps) on 16 vCPUs (AMD EPYC), summing to 2.6 min.", "r²SCAN single point with band energies (16 atoms, 336 k-points, bands at 165 k-points, spin-polarised): 2.0 min on 16 vCPUs (AMD EPYC).", "r²SCAN single point with density of states (16 atoms, 90 k-points, 720-point k-mesh for the density of states, spin-polarised): 56 s on 16 vCPUs (AMD EPYC).", "r²SCAN+SOC single point with density of states (16 atoms, 90 k-points, 720-point k-mesh for the density of states): 2.6 min on 16 vCPUs (AMD EPYC).", "Together these used 3.8 vCPU-hours."]}}